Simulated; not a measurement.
{"formula": "TlBa2Ca3Cu4O11", "space_group": "Pmm2", "property": "magnetic ground state among collinear orders", "method": {"name": "r²SCAN", "program": "dft", "known_error": "On oxides and halides that come out as metals without a U in our tests, it told rightly whether a magnet has a net moment or is an antiferromagnet in 25 of 44, and gave moments to 32 of 38 that have no magnetic order. Its competing phases and elements may have used any of our builds. Put on one zero, their energies agreed within 0.13 meV per atom in nine of ten, but about one magnetic run in fifty ended in another state."}, "notes": ["The moments are spins alone, and a site's is that within a sphere whose radius is about 0.4 of its atom's shortest bond.", "A label such as Cu1 counts that element's sites, in the structure's order.", "The values with spin–orbit coupling rest on a further run, with no atom moved and the spins started along c. All the others leave it out.", "r²SCAN binds monovalent Cu in oxides too weakly against divalent Cu and the metal, by about 0.1 eV for each Cu atom in our test against measurement. So it makes Cu₂O unstable against CuO and Cu, though the real one is stable.", "Without a U, r²SCAN can turn an insulating oxide or halide with moments into a metal.", "r²SCAN can give a metal moments that are too large, or that the real one lacks, and can choose the wrong order."], "caution": "Some of these results are doubtful; see the notes after them.", "values": {"magnetic_order": "antiferromagnetic", "kind_of_order_is_decided_in_this_method": true, "net_moment_μB_per_formula_unit": 0.0, "site_moments_μB": {"Cu1": [0.19, -0.19], "Cu2": [0.32, -0.32]}, "with_spin_orbit": {"sizes_of_spin_moments_μB": {"Cu": 0.25}}, "without_it_on_the_same_k_points": {"sizes_of_spin_moments_μB": {"Cu": 0.25}}, "list_of_orders": [{"order": "the ground state's order (spins opposed in all of the Cu2–Cu2 pairs at 3.18 Å, all of the Cu1–Cu2 pairs at 3.25 Å, all of the Cu1–Cu1 pairs at 3.82 Å, all of the Cu2–Cu2 pairs at 3.82 Å and all of the Cu1–Cu1 pairs at 9.41 Å)", "energy_meV_per_magnetic_atom": -10.6}, {"order": "spins opposed in none of the Cu2–Cu2 pairs at 3.18 Å, all of the Cu1–Cu2 pairs at 3.25 Å, all of the Cu1–Cu1 pairs at 3.82 Å, all of the Cu2–Cu2 pairs at 3.82 Å and none of the Cu1–Cu1 pairs at 9.41 Å", "energy_meV_per_magnetic_atom": -9.1}, {"order": "spins opposed in none of the Cu2–Cu2 pairs at 3.18 Å and all at 3.82 Å (0.3 μB on only half of the Cu)", "energy_meV_per_magnetic_atom": -6.9}, {"order": "parallel spins (0.2 μB on only half of the Cu)", "energy_meV_per_magnetic_atom": 0}]}, "structure": {"cell": {"a": 3.812, "b": 19.091, "c": 3.819}, "sites": [["Tl", "1a", 0, 0, -0.0214], ["Ba", "2h", 0.5, 0.1386, 0.4186], ["Ca", "1d", 0.5, 0.5, 0.4192], ["Ca", "2h", 0.5, 0.3294, 0.4191], ["Cu", "2g", 0, 0.2464, 0.9186], ["Cu", "2g", 0, 0.4168, 0.9192], ["O", "1c", 0.5, 0, 0.3302], ["O", "2g", 0, 0.1097, 0.9066], ["O", "2g", 0, 0.2544, 0.4186], ["O", "2g", 0, 0.4178, 0.4192], ["O", "2h", 0.5, 0.2545, 0.9195], ["O", "2h", 0.5, 0.4179, 0.9192]], "relaxed_in": "r²SCAN", "starting_structure": "a calculated one from the Materials Project"}, "ground_state": {"method": "r²SCAN", "program": "dft", "energy_above_hull_meV_per_atom": 16}, "notes_on_the_results": {"notes": ["By their coarse meshes of k-points, the list's energies can be several meV off.", "Spins are opposed in all of the Cu2–Cu2 pairs at 3.18 Å and in all of the Cu1–Cu2 pairs at 3.25 Å. The pairs that O bridges at over 140° are Cu–O–Cu at 3.82 Å (171 to 179°), all opposed.", "This is the lowest state found from 34 collinear starts. The list's distances and energies, per Cu, are from rougher runs with fewer k-points, on the structure relaxed from parallel spins. With the full k-points, and relaxed only where that promised a gain, this state lies 7.1 meV per Cu below the state without moments. Relaxing this order promised next to no gain, so its structure is the one to which the parallel start relaxed. The list leaves out further states, from −6.1 up."]}}